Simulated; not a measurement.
{"series": "A molecule breaks one of a surface atom's bonds (the etchant: PF₅; the proton's relay: none; the surface: amorphous SiO₂ with 4.1 OH per nm²; the site: 1; the atom's end groups at first: F; the kind of bond: one to the solid; the earlier steps' gas: HF)", "what_changes": "the number of earlier steps on that atom", "about": "These values are gathered from the members' own records, and the series may have further members that aren't given here. A pair of members is compared in the methods that have both. The methods disagree on it if two put it in opposite orders, each by more than any stated margin, and it's otherwise too close to tell if one is within that margin. Signs are counted likewise. A percentage is null where the mean size is within the margin. Agreement between methods doesn't show that they're right.", "quantities": [{"quantity": "the barrier from the lowest earlier minimum on the surface to the saddle, in eV", "methods_and_checks": ["Plane-wave PAW DFT on slabs in VASP 6.6.1, with no zero-point terms. A learned potential proposed the structures, r²SCAN+rVV10 converged them, and any other method is a single point on those. Where 17 saddles from the same search were set against experiments, mostly for small molecules on silicon and metals, r²SCAN+rVV10's energy from the gas was off by 0.38 eV on average (70% of their mean size), and too low in 16. Against seven measured activation energies of eliminations from silanes, halodisilanes and germanes in the gas, r²SCAN+rVV10 with zero-point terms was off by 0.18 eV on average (8%), and missed our mark on the changes between like reactions (0.28 eV off, or about 100% of their mean size). On those molecules ωB97M-V (7%) and CCSD(T) (5%) met our marks. The highest step of one atom's removal didn't predict the measured activation energies of eight whole etches of Si and SiO₂, and missed our mark. Three of those, all by halogens or their atoms, had a stage for which no path to a stable product was found, and the other five were off by 0.8 eV on average (about 80%). These checks, and any counts of repeated searches, are from calculations in our DFT code, another code. The quickest 26 of 28 steps that were searched afresh in both codes had the same sort of outcome, though in one a search found only a part of the path. Their r²SCAN+rVV10 barriers and other energies differed by a mean 0.018 eV (under 2%), and by at most 0.05 eV but for two reaction energies (0.13 and 0.28 eV), whose searches probably found different products. The other 2 weren't compared. RPBE has no dispersion term, so can put a state that dispersion binds, as it does a large adsorbed molecule, far too high. The methods' agreement is therefore also counted without it. A value “on a cluster” is a hybrid's on the slab, corrected to the named method on a cluster that is cut from it, and so isn't independent of that hybrid's."], "members": [{"member": "0, (*O)₃SiF, bond to *O (a back bond)", "note": "Its own record lists a doubt. It counts from a form of the surface 0.25 eV below the prepared one.", "r²SCAN+rVV10": 1.21, "HSE06-D3(BJ)": 1.39, "rev-vdW-DF2": 1.22, "RPBE": 1.6, "ωB97M-V on a cluster": 1.29}, {"member": "1, (*O)₂SiF₂, bond to *O (a back bond)", "note": "Its own record lists a doubt.", "r²SCAN+rVV10": 1.26, "HSE06-D3(BJ)": 1.44, "rev-vdW-DF2": 1.24, "RPBE": 1.56, "ωB97M-V on a cluster": 1.31}, {"member": "2, (*O)SiF₃, bond to *O (a back bond)", "note": "Its own record lists a doubt.", "r²SCAN+rVV10": 1.23, "HSE06-D3(BJ)": 1.38, "rev-vdW-DF2": 1.29, "RPBE": 1.73, "ωB97M-V on a cluster": 1.26}], "agreement": {"margin": 0.03, "all methods but RPBE and ωB97M-V on a cluster": {"on_each_member's_sign": {"agree": 3, "disagree": 0}, "on_each_pair's_order": {"agree": 0, "disagree": 1, "too_close_to_tell": 2}}, "all methods": {"on_each_member's_sign": {"agree": 3, "disagree": 0}, "on_each_pair's_order": {"agree": 0, "disagree": 2, "too_close_to_tell": 1}}, "HSE06-D3(BJ) against r²SCAN+rVV10": {"on_each_member's_sign": {"agree": 3, "disagree": 0}, "on_each_pair's_order": {"agree": 1, "disagree": 0, "too_close_to_tell": 2}, "mean_difference": 0.17, "mean_absolute_difference_as_percent_of_the_mean_size": 13.8, "mean_absolute_difference_in_changes_between_members_as_percent_of_their_mean_size": 60.0}, "rev-vdW-DF2 against r²SCAN+rVV10": {"on_each_member's_sign": {"agree": 3, "disagree": 0}, "on_each_pair's_order": {"agree": 0, "disagree": 0, "too_close_to_tell": 3}, "mean_difference": 0.0167, "mean_absolute_difference_as_percent_of_the_mean_size": 2.4, "mean_absolute_difference_in_changes_between_members_as_percent_of_their_mean_size": 160.0}, "RPBE against r²SCAN+rVV10": {"on_each_member's_sign": {"agree": 3, "disagree": 0}, "on_each_pair's_order": {"agree": 0, "disagree": 1, "too_close_to_tell": 2}, "mean_difference": 0.397, "mean_absolute_difference_as_percent_of_the_mean_size": 32.2, "mean_absolute_difference_in_changes_between_members_as_percent_of_their_mean_size": 400.0}, "ωB97M-V on a cluster against r²SCAN+rVV10": {"on_each_member's_sign": {"agree": 3, "disagree": 0}, "on_each_pair's_order": {"agree": 0, "disagree": 0, "too_close_to_tell": 3}, "mean_difference": 0.0533, "mean_absolute_difference_as_percent_of_the_mean_size": 4.3, "mean_absolute_difference_in_changes_between_members_as_percent_of_their_mean_size": 100.0}}}, {"quantity": "the largest rise on the whole way from the reactants to the products, any desorption included, in eV", "methods_and_checks": ["Plane-wave PAW DFT on slabs in VASP 6.6.1, with no zero-point terms. A learned potential proposed the structures, r²SCAN+rVV10 converged them, and any other method is a single point on those. Where 17 saddles from the same search were set against experiments, mostly for small molecules on silicon and metals, r²SCAN+rVV10's energy from the gas was off by 0.38 eV on average (70% of their mean size), and too low in 16. Against seven measured activation energies of eliminations from silanes, halodisilanes and germanes in the gas, r²SCAN+rVV10 with zero-point terms was off by 0.18 eV on average (8%), and missed our mark on the changes between like reactions (0.28 eV off, or about 100% of their mean size). On those molecules ωB97M-V (7%) and CCSD(T) (5%) met our marks. The highest step of one atom's removal didn't predict the measured activation energies of eight whole etches of Si and SiO₂, and missed our mark. Three of those, all by halogens or their atoms, had a stage for which no path to a stable product was found, and the other five were off by 0.8 eV on average (about 80%). These checks, and any counts of repeated searches, are from calculations in our DFT code, another code. The quickest 26 of 28 steps that were searched afresh in both codes had the same sort of outcome, though in one a search found only a part of the path. Their r²SCAN+rVV10 barriers and other energies differed by a mean 0.018 eV (under 2%), and by at most 0.05 eV but for two reaction energies (0.13 and 0.28 eV), whose searches probably found different products. The other 2 weren't compared. RPBE has no dispersion term, so can put a state that dispersion binds, as it does a large adsorbed molecule, far too high. The methods' agreement is therefore also counted without it. A value “on a cluster” is a hybrid's on the slab, corrected to the named method on a cluster that is cut from it, and so isn't independent of that hybrid's."], "members": [{"member": "0, (*O)₃SiF, bond to *O (a back bond)", "note": "Its own record lists a doubt. It counts from a form of the surface 0.25 eV below the prepared one.", "r²SCAN+rVV10": 1.21, "HSE06-D3(BJ)": 1.39, "rev-vdW-DF2": 1.22, "RPBE": 1.84, "ωB97M-V on a cluster": 1.29}, {"member": "1, (*O)₂SiF₂, bond to *O (a back bond)", "note": "Its own record lists a doubt.", "r²SCAN+rVV10": 1.26, "HSE06-D3(BJ)": 1.44, "rev-vdW-DF2": 1.24, "RPBE": 1.87, "ωB97M-V on a cluster": 1.31}, {"member": "2, (*O)SiF₃, bond to *O (a back bond)", "note": "Its own record lists a doubt.", "r²SCAN+rVV10": 1.23, "HSE06-D3(BJ)": 1.38, "rev-vdW-DF2": 1.29, "RPBE": 2.13, "ωB97M-V on a cluster": 1.26}], "agreement": {"margin": 0.03, "all methods but RPBE and ωB97M-V on a cluster": {"on_each_member's_sign": {"agree": 3, "disagree": 0}, "on_each_pair's_order": {"agree": 0, "disagree": 1, "too_close_to_tell": 2}}, "all methods": {"on_each_member's_sign": {"agree": 3, "disagree": 0}, "on_each_pair's_order": {"agree": 0, "disagree": 1, "too_close_to_tell": 2}}, "HSE06-D3(BJ) against r²SCAN+rVV10": {"on_each_member's_sign": {"agree": 3, "disagree": 0}, "on_each_pair's_order": {"agree": 1, "disagree": 0, "too_close_to_tell": 2}, "mean_difference": 0.17, "mean_absolute_difference_as_percent_of_the_mean_size": 13.8, "mean_absolute_difference_in_changes_between_members_as_percent_of_their_mean_size": 60.0}, "rev-vdW-DF2 against r²SCAN+rVV10": {"on_each_member's_sign": {"agree": 3, "disagree": 0}, "on_each_pair's_order": {"agree": 0, "disagree": 0, "too_close_to_tell": 3}, "mean_difference": 0.0167, "mean_absolute_difference_as_percent_of_the_mean_size": 2.4, "mean_absolute_difference_in_changes_between_members_as_percent_of_their_mean_size": 160.0}, "RPBE against r²SCAN+rVV10": {"on_each_member's_sign": {"agree": 3, "disagree": 0}, "on_each_pair's_order": {"agree": 0, "disagree": 0, "too_close_to_tell": 3}, "mean_difference": 0.713, "mean_absolute_difference_as_percent_of_the_mean_size": 57.8, "mean_absolute_difference_in_changes_between_members_as_percent_of_their_mean_size": 580.0}, "ωB97M-V on a cluster against r²SCAN+rVV10": {"on_each_member's_sign": {"agree": 3, "disagree": 0}, "on_each_pair's_order": {"agree": 0, "disagree": 0, "too_close_to_tell": 3}, "mean_difference": 0.0533, "mean_absolute_difference_as_percent_of_the_mean_size": 4.3, "mean_absolute_difference_in_changes_between_members_as_percent_of_their_mean_size": 100.0}}}, {"quantity": "the saddle's energy from the gas, in eV", "methods_and_checks": ["Plane-wave PAW DFT on slabs in VASP 6.6.1, with no zero-point terms. A learned potential proposed the structures, r²SCAN+rVV10 converged them, and any other method is a single point on those. Where 17 saddles from the same search were set against experiments, mostly for small molecules on silicon and metals, r²SCAN+rVV10's energy from the gas was off by 0.38 eV on average (70% of their mean size), and too low in 16. Against seven measured activation energies of eliminations from silanes, halodisilanes and germanes in the gas, r²SCAN+rVV10 with zero-point terms was off by 0.18 eV on average (8%), and missed our mark on the changes between like reactions (0.28 eV off, or about 100% of their mean size). On those molecules ωB97M-V (7%) and CCSD(T) (5%) met our marks. The highest step of one atom's removal didn't predict the measured activation energies of eight whole etches of Si and SiO₂, and missed our mark. Three of those, all by halogens or their atoms, had a stage for which no path to a stable product was found, and the other five were off by 0.8 eV on average (about 80%). These checks, and any counts of repeated searches, are from calculations in our DFT code, another code. The quickest 26 of 28 steps that were searched afresh in both codes had the same sort of outcome, though in one a search found only a part of the path. Their r²SCAN+rVV10 barriers and other energies differed by a mean 0.018 eV (under 2%), and by at most 0.05 eV but for two reaction energies (0.13 and 0.28 eV), whose searches probably found different products. The other 2 weren't compared. RPBE has no dispersion term, so can put a state that dispersion binds, as it does a large adsorbed molecule, far too high. The methods' agreement is therefore also counted without it. A value “on a cluster” is a hybrid's on the slab, corrected to the named method on a cluster that is cut from it, and so isn't independent of that hybrid's."], "members": [{"member": "0, (*O)₃SiF, bond to *O (a back bond)", "note": "Its own record lists a doubt. It counts from a form of the surface 0.25 eV below the prepared one.", "r²SCAN+rVV10": 0.75, "HSE06-D3(BJ)": 0.94, "rev-vdW-DF2": 0.85, "RPBE": 1.84, "ωB97M-V on a cluster": 0.84}, {"member": "1, (*O)₂SiF₂, bond to *O (a back bond)", "note": "Its own record lists a doubt.", "r²SCAN+rVV10": 0.7, "HSE06-D3(BJ)": 0.91, "rev-vdW-DF2": 0.8, "RPBE": 1.87, "ωB97M-V on a cluster": 0.79}, {"member": "2, (*O)SiF₃, bond to *O (a back bond)", "note": "Its own record lists a doubt.", "r²SCAN+rVV10": 0.76, "HSE06-D3(BJ)": 1.03, "rev-vdW-DF2": 0.95, "RPBE": 2.13, "ωB97M-V on a cluster": 0.91}], "agreement": {"margin": 0.03, "all methods but RPBE and ωB97M-V on a cluster": {"on_each_member's_sign": {"agree": 3, "disagree": 0}, "on_each_pair's_order": {"agree": 1, "disagree": 0, "too_close_to_tell": 2}}, "all methods": {"on_each_member's_sign": {"agree": 3, "disagree": 0}, "on_each_pair's_order": {"agree": 1, "disagree": 0, "too_close_to_tell": 2}}, "HSE06-D3(BJ) against r²SCAN+rVV10": {"on_each_member's_sign": {"agree": 3, "disagree": 0}, "on_each_pair's_order": {"agree": 1, "disagree": 0, "too_close_to_tell": 2}, "mean_difference": 0.223, "mean_absolute_difference_as_percent_of_the_mean_size": 30.3, "mean_absolute_difference_in_changes_between_members_as_percent_of_their_mean_size": 133.3}, "rev-vdW-DF2 against r²SCAN+rVV10": {"on_each_member's_sign": {"agree": 3, "disagree": 0}, "on_each_pair's_order": {"agree": 2, "disagree": 0, "too_close_to_tell": 1}, "mean_difference": 0.13, "mean_absolute_difference_as_percent_of_the_mean_size": 17.6, "mean_absolute_difference_in_changes_between_members_as_percent_of_their_mean_size": 150.0}, "RPBE against r²SCAN+rVV10": {"on_each_member's_sign": {"agree": 3, "disagree": 0}, "on_each_pair's_order": {"agree": 1, "disagree": 0, "too_close_to_tell": 2}, "mean_difference": 1.21, "mean_absolute_difference_as_percent_of_the_mean_size": 164.3, "mean_absolute_difference_in_changes_between_members_as_percent_of_their_mean_size": 466.7}, "ωB97M-V on a cluster against r²SCAN+rVV10": {"on_each_member's_sign": {"agree": 3, "disagree": 0}, "on_each_pair's_order": {"agree": 2, "disagree": 0, "too_close_to_tell": 1}, "mean_difference": 0.11, "mean_absolute_difference_as_percent_of_the_mean_size": 14.9, "mean_absolute_difference_in_changes_between_members_as_percent_of_their_mean_size": 100.0}}}, {"quantity": "the adsorption energy, in eV", "methods_and_checks": ["Plane-wave PAW DFT on slabs in VASP 6.6.1, with no zero-point terms. A learned potential proposed the structures, r²SCAN+rVV10 converged them, and any other method is a single point on those. Where 17 saddles from the same search were set against experiments, mostly for small molecules on silicon and metals, r²SCAN+rVV10's energy from the gas was off by 0.38 eV on average (70% of their mean size), and too low in 16. Against seven measured activation energies of eliminations from silanes, halodisilanes and germanes in the gas, r²SCAN+rVV10 with zero-point terms was off by 0.18 eV on average (8%), and missed our mark on the changes between like reactions (0.28 eV off, or about 100% of their mean size). On those molecules ωB97M-V (7%) and CCSD(T) (5%) met our marks. The highest step of one atom's removal didn't predict the measured activation energies of eight whole etches of Si and SiO₂, and missed our mark. Three of those, all by halogens or their atoms, had a stage for which no path to a stable product was found, and the other five were off by 0.8 eV on average (about 80%). These checks, and any counts of repeated searches, are from calculations in our DFT code, another code. The quickest 26 of 28 steps that were searched afresh in both codes had the same sort of outcome, though in one a search found only a part of the path. Their r²SCAN+rVV10 barriers and other energies differed by a mean 0.018 eV (under 2%), and by at most 0.05 eV but for two reaction energies (0.13 and 0.28 eV), whose searches probably found different products. The other 2 weren't compared. RPBE has no dispersion term, so can put a state that dispersion binds, as it does a large adsorbed molecule, far too high. The methods' agreement is therefore also counted without it. A value “on a cluster” is a hybrid's on the slab, corrected to the named method on a cluster that is cut from it, and so isn't independent of that hybrid's."], "members": [{"member": "0, (*O)₃SiF, bond to *O (a back bond)", "note": "Its own record lists a doubt. It counts from a form of the surface 0.25 eV below the prepared one.", "r²SCAN+rVV10": -0.46, "HSE06-D3(BJ)": -0.45, "rev-vdW-DF2": -0.37, "RPBE": 0.24, "ωB97M-V on a cluster": -0.45}, {"member": "1, (*O)₂SiF₂, bond to *O (a back bond)", "note": "Its own record lists a doubt.", "r²SCAN+rVV10": -0.56, "HSE06-D3(BJ)": -0.53, "rev-vdW-DF2": -0.44, "RPBE": 0.31, "ωB97M-V on a cluster": -0.52}, {"member": "2, (*O)SiF₃, bond to *O (a back bond)", "note": "Its own record lists a doubt.", "r²SCAN+rVV10": -0.47, "HSE06-D3(BJ)": -0.35, "rev-vdW-DF2": -0.35, "RPBE": 0.39, "ωB97M-V on a cluster": -0.35}], "agreement": {"margin": 0.03, "all methods but RPBE and ωB97M-V on a cluster": {"on_each_member's_sign": {"agree": 3, "disagree": 0}, "on_each_pair's_order": {"agree": 2, "disagree": 0, "too_close_to_tell": 1}}, "all methods": {"on_each_member's_sign": {"agree": 0, "disagree": 3}, "on_each_pair's_order": {"agree": 1, "disagree": 1, "too_close_to_tell": 1}}, "HSE06-D3(BJ) against r²SCAN+rVV10": {"on_each_member's_sign": {"agree": 3, "disagree": 0}, "on_each_pair's_order": {"agree": 2, "disagree": 0, "too_close_to_tell": 1}, "mean_difference": 0.0533, "mean_absolute_difference_as_percent_of_the_mean_size": 10.7, "mean_absolute_difference_in_changes_between_members_as_percent_of_their_mean_size": 110.0}, "rev-vdW-DF2 against r²SCAN+rVV10": {"on_each_member's_sign": {"agree": 3, "disagree": 0}, "on_each_pair's_order": {"agree": 2, "disagree": 0, "too_close_to_tell": 1}, "mean_difference": 0.11, "mean_absolute_difference_as_percent_of_the_mean_size": 22.1, "mean_absolute_difference_in_changes_between_members_as_percent_of_their_mean_size": 30.0}, "RPBE against r²SCAN+rVV10": {"on_each_member's_sign": {"agree": 0, "disagree": 3}, "on_each_pair's_order": {"agree": 1, "disagree": 1, "too_close_to_tell": 1}, "mean_difference": 0.81, "mean_absolute_difference_as_percent_of_the_mean_size": 163.1, "mean_absolute_difference_in_changes_between_members_as_percent_of_their_mean_size": 170.0}, "ωB97M-V on a cluster against r²SCAN+rVV10": {"on_each_member's_sign": {"agree": 3, "disagree": 0}, "on_each_pair's_order": {"agree": 2, "disagree": 0, "too_close_to_tell": 1}, "mean_difference": 0.0567, "mean_absolute_difference_as_percent_of_the_mean_size": 11.4, "mean_absolute_difference_in_changes_between_members_as_percent_of_their_mean_size": 110.0}}}, {"quantity": "the reaction energy, in eV", "methods_and_checks": ["Plane-wave PAW DFT on slabs in VASP 6.6.1, with no zero-point terms. A learned potential proposed the structures, r²SCAN+rVV10 converged them, and any other method is a single point on those. Where 17 saddles from the same search were set against experiments, mostly for small molecules on silicon and metals, r²SCAN+rVV10's energy from the gas was off by 0.38 eV on average (70% of their mean size), and too low in 16. Against seven measured activation energies of eliminations from silanes, halodisilanes and germanes in the gas, r²SCAN+rVV10 with zero-point terms was off by 0.18 eV on average (8%), and missed our mark on the changes between like reactions (0.28 eV off, or about 100% of their mean size). On those molecules ωB97M-V (7%) and CCSD(T) (5%) met our marks. The highest step of one atom's removal didn't predict the measured activation energies of eight whole etches of Si and SiO₂, and missed our mark. Three of those, all by halogens or their atoms, had a stage for which no path to a stable product was found, and the other five were off by 0.8 eV on average (about 80%). These checks, and any counts of repeated searches, are from calculations in our DFT code, another code. The quickest 26 of 28 steps that were searched afresh in both codes had the same sort of outcome, though in one a search found only a part of the path. Their r²SCAN+rVV10 barriers and other energies differed by a mean 0.018 eV (under 2%), and by at most 0.05 eV but for two reaction energies (0.13 and 0.28 eV), whose searches probably found different products. The other 2 weren't compared. RPBE has no dispersion term, so can put a state that dispersion binds, as it does a large adsorbed molecule, far too high. The methods' agreement is therefore also counted without it. A value “on a cluster” is a hybrid's on the slab, corrected to the named method on a cluster that is cut from it, and so isn't independent of that hybrid's."], "members": [{"member": "0, (*O)₃SiF, bond to *O (a back bond)", "note": "Its own record lists a doubt. It counts from a form of the surface 0.25 eV below the prepared one. It's to the lowest product found, which is at another bond or site than the path. The path's own is +0.02 eV in r²SCAN+rVV10.", "r²SCAN+rVV10": -1.58, "HSE06-D3(BJ)": -1.54, "rev-vdW-DF2": -1.43, "RPBE": -0.63}, {"member": "1, (*O)₂SiF₂, bond to *O (a back bond)", "note": "Its own record lists a doubt.", "r²SCAN+rVV10": -0.63, "HSE06-D3(BJ)": -0.56, "rev-vdW-DF2": -0.52, "RPBE": 0.07, "ωB97M-V on a cluster": -0.58}, {"member": "2, (*O)SiF₃, bond to *O (a back bond)", "note": "Its own record lists a doubt. It's to the lowest product found. The path's own is +0.09 eV in r²SCAN+rVV10.", "r²SCAN+rVV10": -0.15, "HSE06-D3(BJ)": -0.14, "rev-vdW-DF2": -0.17, "RPBE": -0.13}], "agreement": {"margin": 0.03, "all methods but RPBE and ωB97M-V on a cluster": {"on_each_member's_sign": {"agree": 3, "disagree": 0}, "on_each_pair's_order": {"agree": 3, "disagree": 0}}, "all methods": {"on_each_member's_sign": {"agree": 2, "disagree": 1}, "on_each_pair's_order": {"agree": 2, "disagree": 1}}, "HSE06-D3(BJ) against r²SCAN+rVV10": {"on_each_member's_sign": {"agree": 3, "disagree": 0}, "on_each_pair's_order": {"agree": 3, "disagree": 0}, "mean_difference": 0.04, "mean_absolute_difference_as_percent_of_the_mean_size": 5.1, "mean_absolute_difference_in_changes_between_members_as_percent_of_their_mean_size": 4.2}, "rev-vdW-DF2 against r²SCAN+rVV10": {"on_each_member's_sign": {"agree": 3, "disagree": 0}, "on_each_pair's_order": {"agree": 3, "disagree": 0}, "mean_difference": 0.08, "mean_absolute_difference_as_percent_of_the_mean_size": 11.9, "mean_absolute_difference_in_changes_between_members_as_percent_of_their_mean_size": 11.9}, "RPBE against r²SCAN+rVV10": {"on_each_member's_sign": {"agree": 2, "disagree": 1}, "on_each_pair's_order": {"agree": 2, "disagree": 1}, "mean_difference": 0.557, "mean_absolute_difference_as_percent_of_the_mean_size": 70.8, "mean_absolute_difference_in_changes_between_members_as_percent_of_their_mean_size": 65.0}}}]}